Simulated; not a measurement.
{"formula": "Hg2CdSe3", "space_group": "Cc", "property": "a calculation that gave no result", "of": {"calculation": "the electrons' response", "settings": {"functional": "hse06"}}, "method": {"name": "the electrons' response in HSE06, for the crystal as relaxed in r²SCAN+rVV10", "program": "dft"}, "notes": ["The remaining notes are on the crystal's structure and ground state.", "The ground state's two gaps alone don't show whether spin–orbit coupling has inverted the bands."], "caution": "The crystal's structure or ground state is in some doubt; see the notes after the results.", "structure": {"cell": {"a": 7.507, "b": 13.003, "c": 7.514, "beta": 109.53}, "sites": [["Hg", "4a", 0.001, 0.0832, 0.0008], ["Hg", "4a", 0, 0.2505, 0.5], ["Cd", "4a", 0.5001, 0.0833, 0.4993], ["Se", "4a", 0.3737, 0.4163, 0.1246], ["Se", "4a", 0.377, 0.082, 0.1266], ["Se", "4a", 0.3762, 0.249, 0.6243]], "relaxed_in": "r²SCAN+rVV10", "starting_structure": "a calculated one from the Alexandria database"}, "ground_state": {"method": "r²SCAN+rVV10", "program": "dft", "energy_above_hull_meV_per_atom": 20, "magnetic_order": "none"}, "notes_on_the_results": {"notes": ["The hybrid's run starts from a semilocal one with whole bands filled, and that did not reach self-consistency, as can happen where it has no gap.", "The remaining notes are on the crystal's structure and ground state.", "The ground state's bands, in r²SCAN+rVV10, touch or overlap only slightly, and that functional can close a real gap."]}, "run_times": {"this_calculation": ["HSE06 single point (12 atoms, 3×3×3 k-mesh): 53 s on 16 vCPUs (AMD EPYC).", "HSE06 DFPT permittivity and Born charges with their ground state, with its SCF unconverged, 2 runs (12 atoms, 3×3×3 k-mesh): 36 to 92 s each on 32 vCPUs (AMD EPYC).", "Together these used 82 vCPU-minutes."]}}